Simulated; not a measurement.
{"formula": "Y7Cu2Te2", "space_group": "Imm2", "property": "a calculation that gave no result", "of": {"calculation": "the analysis of the Fermi level"}, "method": {"name": "the analysis of the Fermi level, for the crystal as relaxed in r²SCAN", "program": "dft"}, "caution": "The crystal's structure or ground state is in some doubt; see the notes after the results.", "structure": {"cell": {"a": 3.96, "b": 15.581, "c": 9.731}, "sites": [["Y", "2a", 0, 0, 0], ["Y", "4d", 0, 0.1271, 0.4163], ["Y", "4d", 0, 0.3135, 0.6163], ["Y", "4d", 0, 0.3563, 0.2631], ["Cu", "4d", 0, 0.2394, 0.9222], ["Te", "2a", 0, 0, 0.6651], ["Te", "2b", 0, 0.5, 0.7603]], "relaxed_in": "r²SCAN", "starting_structure": "a calculated one, made by putting other elements into a structure from the Materials Project or the Crystallography Open Database and relaxing it with the learned potential PET-OMat"}, "ground_state": {"method": "r²SCAN", "program": "dft", "energy_above_hull_meV_per_atom": 0, "magnetic_order": "antiferromagnetic", "kind_of_order_is_decided_in_this_method": false}, "notes_on_the_results": {"notes": ["The DFT code has no result, since this run didn't finish.", "The remaining notes are on the crystal's structure and ground state.", "The magnetic order is undecided, since the lowest states are too close to rank with confidence. DFT often gives a metal weak moments that the real one lacks, so this one's may not be real.", "In its magnetic order, a distortion shifts atoms by up to 0.01 Å, which is averaged out in the structure that is given."]}, "run_times": {"this_calculation": ["r²SCAN single point with density of states, with its SCF unconverged, 2 runs (22 atoms, 9×9×9 k-mesh, 17×17×17 k-mesh for the density of states, spin-polarised): 46 to 82 min each on 32 vCPUs (AMD EPYC).", "r²SCAN single point with density of states, out of memory (22 atoms, 9×9×9 k-mesh, 17×17×17 k-mesh for the density of states, spin-polarised): 7 s on 32 vCPUs (AMD EPYC).", "Together these used 68 vCPU-hours."]}}